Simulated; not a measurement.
{"formula": "NiFe5O8", "space_group": "C2/m", "property": "magnetic ground state among collinear orders", "method": {"name": "r²SCAN+U (U = 2.4 eV on Ni and 2.5 eV on Fe)", "program": "dft", "known_error": "On oxides and halides with a U in our tests, it told rightly whether a magnet has a net moment or is an antiferromagnet in 158 of 184, missed measured ordered moments by 0.3 μB on average, and gave an order to 10 of 11 that really have none. Its competing phases and elements may have used one too. Put on one zero, their energies agreed within 0.13 meV per atom in nine of ten, but about one magnetic run in fifty ended in another state."}, "notes": ["The moments are spins alone, and a site's is that within a sphere whose radius is about 0.4 of its atom's shortest bond.", "A label such as Fe3 counts that element's sites, in the structure's order.", "In our tests on oxides, the gap in r²SCAN with a U missed measured ones by 0.5 eV on average, and was about as often too wide as too narrow.", "With a U, an order of the d orbitals can distort a crystal far more than it really does."], "caution": "Some of these results are doubtful; see the notes after them.", "values": {"magnetic_order": "ferrimagnetic", "kind_of_order_is_decided_in_this_method": true, "net_moment_μB_per_formula_unit": 6.0, "magnetisation_T": 0.47, "site_moments_μB": {"Ni": 1.66, "Fe3": -3.72, "Fe2": 3.95, "Fe1": 3.42, "O2": 0.08, "O1": 0.1}, "list_of_orders": [{"order": "the ground state's order (spins opposed in none of the Fe1–Ni pairs at 2.97 Å, none of the Fe2–Ni pairs at 2.99 Å, all of the Fe2–Fe3 pairs at 3.48 Å and all of the Fe1–Fe3 pairs at 3.54 Å)", "energy_meV_per_magnetic_atom": -188}, {"order": "spins opposed in all of the Fe1–Ni pairs at 2.97 Å, all of the Fe2–Ni pairs at 2.99 Å, all of the Fe2–Fe3 pairs at 3.48 Å and all of the Fe1–Fe3 pairs at 3.54 Å", "energy_meV_per_magnetic_atom": -153}, {"order": "spins opposed in all of the Fe1–Ni pairs at 2.97 Å, none of the Fe2–Ni pairs at 2.99 Å, all of the Fe2–Fe3 pairs at 3.48 Å and none of the Fe1–Fe3 pairs at 3.54 Å", "energy_meV_per_magnetic_atom": -139}, {"order": "Fe opposed to Ni (spins opposed in all of the Fe1–Ni pairs at 2.97 Å, all of the Fe2–Ni pairs at 2.99 Å, none of the Fe2–Fe3 pairs at 3.48 Å and none of the Fe1–Fe3 pairs at 3.54 Å)", "energy_meV_per_magnetic_atom": -25}, {"order": "parallel spins", "energy_meV_per_magnetic_atom": 0}]}, "structure": {"cell": {"a": 10.283, "b": 5.962, "c": 5.895, "beta": 124.98}, "sites": [["Ni", "2a", 0, 0, 0], ["Fe", "2c", 0, 0, 0.5], ["Fe", "4f", 0.25, 0.25, 0.5], ["Fe", "4i", 0.38, 0, 0.1292], ["O", "4i", 0.2468, 0, 0.2603], ["O", "4i", 0.2522, 0, 0.7374], ["O", "8j", 0.0107, 0.244, 0.2602]], "relaxed_in": "r²SCAN+U (U = 2.4 eV on Ni and 2.5 eV on Fe)", "starting_structure": "a calculated one from the Materials Project"}, "ground_state": {"method": "r²SCAN+U", "program": "dft", "energy_above_hull_meV_per_atom": 0}, "notes_on_the_results": {"notes": ["By their coarse meshes of k-points, the list's energies can be several meV off.", "The crystal's relaxation began in space group R-3m with 14 atoms in the primitive cell, and didn't keep that symmetry.", "Spins are parallel out to 2.98 Å, and opposed in all of the Fe2–Fe3 pairs at 3.46 Å and in all of the Fe3–Ni pairs at 3.47 Å.", "This is the lowest state found from 26 collinear starts. The list's distances and energies, per Ni or Fe atom, are from rougher runs with fewer k-points, on the structure relaxed from parallel spins. With the two compared states relaxed and with the full k-points, this state lies 196 meV per Ni or Fe atom below parallel spins. The list leaves out further states, from −131 up.", "The electrons with a U may settle in several states, and this is the lowest that a search found in this cell. The orbitals with a U have less symmetry than the starting structure, and the atoms were free to follow."]}}